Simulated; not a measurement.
{"formula": "MgNiIr2B", "space_group": "P4/mmm", "property": "magnetic ground state among collinear orders", "method": {"name": "r²SCAN", "program": "dft", "known_error": "On metals of V to Ni other than oxides and halides in our tests, it told rightly whether a magnet has a net moment or is an antiferromagnet in 82 of 96, made strong magnets' net moments 14% too large on average, and gave moments to 13 of 22 that have no magnetic order. Its competing phases and elements may have used any of our builds. Put on one zero, their energies agreed within 0.13 meV per atom in nine of ten, but about one magnetic run in fifty ended in another state."}, "notes": ["The moments are spins alone, and a site's is that within a sphere whose radius is about 0.4 of its atom's shortest bond.", "The values with spin–orbit coupling rest on a further run, with no atom moved and the spins started along c. All the others leave it out.", "Moments that are too large can reverse the polarisation's sign, as they do in iron.", "In our tests r²SCAN made most magnetic metals' net moments too large, a few by over half. A weak moment can be several times too large, and even a large one may not be real."], "caution": "Some of these results are doubtful; see the notes after them.", "values": {"magnetic_order": "ferromagnetic", "kind_of_order_is_decided_in_this_method": true, "net_moment_μB_per_formula_unit": 0.95, "magnetisation_T": 0.17, "site_moments_μB": {"Ni": 0.59, "Ir": 0.18}, "spin_polarisation_at_fermi_level_percent": -63, "with_spin_orbit": {"sizes_of_spin_moments_μB": {"Ni": 0.58, "Ir": 0.18}, "net_spin_moment_μB_per_formula_unit": 0.95}, "without_it_on_the_same_k_points": {"sizes_of_spin_moments_μB": {"Ni": 0.58, "Ir": 0.19}, "net_spin_moment_μB_per_formula_unit": 0.95}, "list_of_orders": [{"order": "parallel spins", "energy_meV_per_magnetic_atom": 0}, {"order": "spins opposed in none of the Ni–Ni pairs at 3.87 Å and 1/4 at 4.08 Å (0.2 μB on only 3/4 of the Ir)", "energy_meV_per_magnetic_atom": 29}, {"order": "spins opposed in all of the Ni–Ni pairs at 3.87 Å and all at 4.08 Å (no moment on Ir)", "energy_meV_per_magnetic_atom": 31}, {"order": "spins opposed in all of the Ni–Ni pairs at 3.87 Å and half at 4.08 Å (0.4 μB on Ni and no moment on Ir)", "energy_meV_per_magnetic_atom": 47}]}, "structure": {"cell": {"a": 4.084, "c": 3.869}, "sites": [["Mg", "1a", 0, 0, 0], ["Ni", "1c", 0.5, 0.5, 0], ["Ir", "2e", 0, 0.5, 0.5], ["B", "1d", 0.5, 0.5, 0.5]], "relaxed_in": "r²SCAN", "starting_structure": "a calculated one from the Alexandria database"}, "ground_state": {"method": "r²SCAN", "program": "dft", "energy_above_hull_meV_per_atom": 99}, "notes_on_the_results": {"notes": ["By their coarse meshes of k-points, the list's energies can be several meV off.", "The polarisation is averaged over about 0.1 eV, and is negative since it favours the minority spin.", "This is the lowest state found from eight collinear starts. The list's distances and energies, per Ni, are from rougher runs with fewer k-points, on the structure relaxed from parallel spins. With the full k-points, and relaxed only where that promised a gain, the best other state (spins opposed in all of the pairs at 3.87 Å and all at 4.08 Å) lies 28 meV per Ni higher. The list leaves out further states, from +49 up."]}}